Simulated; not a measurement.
{"material": "amorphous SiO₂/largely crystalline HfO₂ with an oxide layer of 75% Dy and 25% Ce", "family": "dipole layers between amorphous silica and largely crystalline hafnia", "design": {"dopant": "Ce", "codopant": "Dy", "share": 75}, "added_cations_1e14_per_cm2": {"Ce": 1.81, "Dy": 5.44}, "method": "Learned potentials made this structure. NEP89 quenched the two films, and PET-MAD relaxed them, and then, with every mass set to 25 u, melted the middle of the stack at 5000 K, held it at 3200 K for 4.5 ps, cooled it to 1400 K in 9 ps and then to 100 K, and relaxed it. r²SCAN in our DFT code at 500 eV (PAW, Γ point, dipole correction) then relaxed it for up to 12 steps, towards 0.12 eV/Å. Atoms tagged 0 stayed where the potentials put them, and those tagged 2 moved as one body. The undoped stacks' and crystalline oxides' values were calculated beforehand in our DFT code, with the same PAW files. A threshold shift is the vacuum step of a blank, which is the same stack with a layer of HfO₂, less this stack's. The learned potential is poor for open 4f shells, so it melted Y in place of Dy, and only the DFT relaxation tells the two apart. There Dy is trivalent, with its 4f electrons held in the core, so their levels are left out of the gap.", "check_against_measurements": "This method missed its check: for six elements, differences between mean shifts were 0.32 V off, where 0.25 was allowed and predicting no change gives 0.44. That supports a large change's direction, and not its size. The other quantities are unchecked. No measured shift was compared for Ce. Measured with Dy alone, in other stacks: about −0.25 V from a 1 nm cap, of which an unknown share reached the interface (Van Elshocht et al., Journal of Vacuum Science and Technology B 27, 209, 2009).", "limits": "There is no silicon channel, gate metal or fixed charge, and the layer was put at the interface by hand. The potentials have no explicit long-range electrostatics. PET-MAD's energies favour large dipoles more than r²SCAN's do, so it probably exaggerates differences between layers. The slab's free faces can set its gap. The melt's height is fixed by an assumed volume for each oxide, which the added thickness mostly repeats.", "note": "This is one small glass. Its step scatters from glass to glass by 0.6 to 1.2 V, depending on the layer, so only the mean of many is a prediction. A state's shares are as our DFT code divides it among the atoms, and another division would give other shares.", "caution": "Some of these results are doubtful; see the notes after them.", "zero_of_the_shifts": "The blank only adds HfO₂ to HfO₂, which should shift nothing, yet its vacuum step lies 0.26 ± 0.05 V from that of the stack with no layer, for an unknown cause. So the zero of these shifts is unsure by about that much, and those from the blank were mostly more negative than the measured ones.", "threshold_shift_of_all_cells_V": {"mean": -0.515, "standard_error": 0.065, "cells": 123, "mean_from_the_stack_with_no_layer": -0.246}, "r2SCAN": {"vacuum_step_hafnia_less_silica_eV": -0.399, "slab_gap_eV": 1.45, "highest_filled_state_shares": {"Si": 0.0, "O": 0.95, "Hf": 0.05, "Dy": 0.0, "Ce": 0.0}, "lowest_empty_state_shares": {"Si": 0.0, "O": 0.04, "Hf": 0.0, "Dy": 0.0, "Ce": 0.96}, "threshold_shift_V": -1.622, "largest_force_left_eV_per_angstrom": 0.114, "dopants": {"Ce": {"effective_coordination_number": 3.84, "oxygen_bond_angstrom": 2.167, "share_of_its_oxygens_on_Si": 0.22, "share_of_its_oxygens_on_Hf": 0.67}, "Dy": {"effective_coordination_number": 4.99, "oxygen_bond_angstrom": 2.244, "share_of_its_oxygens_on_Si": 0.46, "share_of_its_oxygens_on_Hf": 0.58}}, "Si_O_Si_bridges": 40, "oxygens_on_one_Si": 16, "O_O_bonds": 0}, "structure_from_the_learned_potentials": {"cell_angstrom": [10.5, 10.5, 29.0], "elements": "Si O O Si O O Si O O O O O O O O O O O Si Si O Si O O O O Si Si O O Si O O Si Si O Si O Si Si O O O O Si Si O O O O O O O Si Si O O O Si Si Si O O Si O O O Si O O O Si O Hf Hf O Hf O O O Hf O O Hf O O O O O O Hf Hf Hf O O O O Hf O Hf Hf O O Hf Hf O O Hf O Hf Hf O Hf O Hf O Hf O O O O O Hf O O Hf O O O Hf O O O O O O O O O O O Hf O Hf O O O O O Dy O O O Dy O Dy Ce O O Dy Ce O Dy Dy O", "tags": "110110010111001001101111011001000100010100000111100100100011011010001010111222122112212221121211222211121221122221121111221122121121211221221112111111111111111111111", "positions_angstrom": [[3.275, 10.337, 10.968], [3.453, 6.63, 9.788], [6.627, 9.704, 5.336], [9.988, 0.834, 11.222], [4.646, 7.376, 11.991], [6.718, 4.893, 7.53], [4.509, 2.993, 8.243], [5.875, 2.945, 9.152], [7.6, 8.615, 7.628], [0.982, 10.252, 15.142], [8.907, 5.836, 14.948], [7.48, 9.399, 10.094], [5.556, 5.339, 5.193], [1.045, 4.351, 5.853], [4.39, 9.932, 9.818], [8.348, 3.036, 8.193], [1.243, 9.675, 5.467], [5.168, 5.079, 11.034], [8.827, 5.726, 10.323], [0.204, 8.68, 6.243], [2.06, 2.11, 15.153], [7.129, 10.259, 11.403], [3.048, 1.388, 11.189], [2.033, 9.586, 10.218], [4.457, 6.346, 7.312], [8.575, 0.327, 12.029], [9.881, 5.675, 16.246], [7.862, 9.688, 6.413], [9.864, 2.401, 6.156], [10.094, 4.879, 9.739], [4.021, 10.445, 8.352], [7.293, 3.114, 5.745], [2.915, 6.08, 5.219], [0.392, 3.436, 9.73], [3.371, 5.82, 8.375], [4.822, 3.277, 6.663], [7.117, 3.914, 8.773], [10.143, 10.12, 10.154], [1.555, 5.878, 6.109], [4.924, 6.566, 10.607], [3.652, 4.265, 8.792], [3.831, 10.454, 5.232], [1.917, 5.953, 7.69], [3.85, 1.557, 8.442], [6.113, 4.17, 6.191], [1.76, 0.775, 16.117], [5.972, 7.334, 9.619], [7.586, 4.668, 10.094], [6.139, 0.949, 11.291], [1.891, 1.73, 6.085], [5.171, 9.845, 7.371], [1.517, 3.794, 10.839], [8.015, 0.734, 6.901], [0.844, 2.901, 6.59], [4.972, 8.704, 12.861], [9.223, 9.119, 5.735], [2.683, 10.059, 7.517], [0.941, 3.118, 8.203], [0.658, 9.006, 9.513], [7.343, 8.099, 9.144], [2.395, 0.167, 6.03], [0.604, 7.52, 10.15], [6.584, 9.1, 12.515], [8.362, 2.306, 6.722], [0.36, 1.11, 12.565], [4.749, 7.971, 5.313], [0.517, 7.113, 5.852], [4.431, 6.442, 5.698], [8.508, 7.004, 9.386], [0.293, 8.938, 7.85], [9.991, 2.193, 10.315], [5.069, 9.499, 5.772], [8.368, 2.319, 14.979], [0.512, 2.198, 19.565], [4.537, 9.471, 16.091], [3.638, 9.113, 21.988], [4.756, 7.364, 22.277], [6.121, 0.362, 23.749], [2.194, 7.569, 18.898], [3.637, 5.618, 21.988], [4.754, 0.363, 22.274], [7.281, 7.076, 19.486], [4.626, 6.005, 17.889], [7.419, 9.107, 23.378], [3.638, 2.115, 21.986], [10.066, 7.385, 20.16], [8.889, 5.61, 21.989], [6.165, 2.107, 21.791], [8.563, 0.357, 23.799], [0.694, 6.645, 16.179], [5.655, 5.658, 19.565], [2.171, 9.112, 23.381], [1.595, 3.474, 16.583], [3.314, 3.865, 23.801], [9.149, 2.052, 18.648], [10.05, 3.961, 20.172], [8.563, 3.856, 23.798], [4.753, 3.866, 22.274], [8.568, 7.359, 23.805], [7.416, 2.107, 23.375], [0.86, 8.809, 19.638], [5.018, 8.372, 14.417], [0.021, 9.167, 17.898], [2.168, 2.114, 23.376], [0.884, 8.222, 14.915], [0.872, 3.864, 23.75], [8.89, 9.107, 21.988], [6.725, 1.727, 16.143], [10.363, 4.138, 16.117], [10.007, 7.359, 22.28], [10.003, 3.859, 22.275], [0.919, 9.102, 21.797], [7.418, 5.608, 23.378], [7.645, 10.264, 19.281], [6.141, 8.943, 19.599], [3.32, 7.366, 23.807], [9.174, 0.105, 18.092], [8.24, 0.224, 16.348], [5.999, 1.988, 17.99], [5.029, 0.275, 20.13], [6.167, 9.105, 21.793], [6.126, 7.359, 23.751], [7.669, 4.145, 14.356], [0.718, 1.424, 17.197], [6.122, 3.862, 23.749], [2.168, 5.614, 23.38], [4.808, 3.8, 20.113], [0.915, 2.107, 21.793], [5.395, 8.972, 17.733], [2.874, 6.655, 17.323], [6.166, 5.609, 21.792], [2.221, 0.904, 19.614], [0.916, 5.608, 21.795], [7.349, 4.442, 19.47], [9.222, 5.86, 17.679], [3.314, 0.365, 23.799], [8.888, 2.106, 21.985], [7.541, 3.461, 12.615], [0.877, 7.358, 23.756], [0.872, 0.364, 23.75], [3.135, 0.305, 16.8], [8.893, 5.732, 19.583], [1.96, 3.334, 18.533], [10.004, 0.358, 22.275], [2.299, 5.018, 13.093], [1.4, 7.659, 13.175], [4.277, 3.183, 13.19], [6.066, 3.553, 15.413], [9.069, 6.182, 11.857], [7.239, 2.251, 19.765], [6.451, 5.795, 13.91], [9.467, 8.676, 14.362], [4.86, 7.419, 20.223], [9.388, 0.465, 14.325], [2.865, 8.125, 15.984], [4.428, 4.918, 14.332], [3.895, 1.869, 19.153], [10.296, 0.252, 20.09], [3.837, 9.756, 12.4], [5.736, 3.044, 11.613], [1.407, 6.149, 11.63], [5.539, 0.476, 15.305], [2.222, 2.675, 12.667], [7.988, 7.267, 13.459], [2.874, 4.904, 16.118]]}, "structure_after_r2SCAN": {"cell_angstrom": [10.5, 10.5, 29.0], "elements": "Si O O Si O O Si O O O O O O O O O O O Si Si O Si O O O O Si Si O O Si O O Si Si O Si O Si Si O O O O Si Si O O O O O O O Si Si O O O Si Si Si O O Si O O O Si O O O Si O Hf Hf O Hf O O O Hf O O Hf O O O O O O Hf Hf Hf O O O O Hf O Hf Hf O O Hf Hf O O Hf O Hf Hf O Hf O Hf O Hf O O O O O Hf O O Hf O O O Hf O O O O O O O O O O O Hf O Hf O O O O O Dy O O O Dy O Dy Ce O O Dy Ce O Dy Dy O", "tags": "110110010111001001101111011001000100010100000111100100100011011010001010111222122112212221121211222211121221122221121111221122121121211221221112111111111111111111111", "positions_angstrom": [[3.288, 10.443, 10.966], [3.455, 6.65, 9.763], [6.627, 9.704, 5.336], [9.923, 0.9, 11.132], [4.588, 7.38, 11.948], [6.718, 4.893, 7.53], [4.509, 2.993, 8.243], [5.873, 2.946, 9.142], [7.6, 8.615, 7.628], [0.888, 10.377, 14.967], [9.018, 5.828, 14.656], [7.458, 9.416, 10.056], [5.556, 5.339, 5.193], [1.045, 4.351, 5.853], [4.349, 9.912, 9.815], [8.348, 3.036, 8.193], [1.243, 9.675, 5.467], [5.128, 5.064, 11.013], [8.857, 5.74, 10.242], [0.204, 8.68, 6.243], [1.909, 2.239, 14.973], [7.083, 10.269, 11.355], [3.228, 1.513, 11.237], [1.959, 9.857, 10.212], [4.457, 6.346, 7.312], [8.518, 0.38, 11.952], [9.821, 5.742, 16.069], [7.862, 9.688, 6.413], [9.864, 2.401, 6.156], [10.09, 4.93, 9.572], [4.021, 10.445, 8.352], [7.293, 3.114, 5.745], [2.915, 6.08, 5.219], [0.352, 3.482, 9.69], [3.371, 5.82, 8.375], [4.822, 3.277, 6.663], [7.117, 3.914, 8.773], [10.058, 10.186, 10.062], [1.555, 5.878, 6.109], [4.914, 6.553, 10.588], [3.652, 4.265, 8.792], [3.831, 10.454, 5.232], [1.917, 5.953, 7.69], [3.85, 1.557, 8.442], [6.113, 4.17, 6.191], [1.63, 0.91, 15.946], [5.99, 7.319, 9.627], [7.592, 4.731, 10.047], [6.05, 0.909, 11.223], [1.891, 1.73, 6.085], [5.171, 9.845, 7.371], [1.439, 3.837, 10.826], [8.015, 0.734, 6.901], [0.844, 2.901, 6.59], [4.936, 8.705, 12.802], [9.223, 9.119, 5.735], [2.683, 10.059, 7.517], [0.941, 3.118, 8.203], [0.655, 9.117, 9.494], [7.339, 8.105, 9.134], [2.395, 0.167, 6.03], [0.669, 7.65, 10.15], [6.542, 9.103, 12.451], [8.362, 2.306, 6.722], [0.325, 1.174, 12.447], [4.749, 7.971, 5.313], [0.517, 7.113, 5.852], [4.431, 6.442, 5.698], [8.544, 7.067, 9.384], [0.293, 8.938, 7.85], [9.9, 2.269, 10.251], [5.069, 9.499, 5.772], [8.352, 2.42, 14.809], [0.337, 2.201, 19.236], [4.418, 9.623, 15.859], [3.459, 9.116, 21.664], [4.576, 7.367, 21.953], [5.941, 0.364, 23.425], [2.093, 7.625, 18.672], [3.457, 5.621, 21.664], [4.574, 0.366, 21.95], [7.126, 7.101, 19.245], [4.597, 6.088, 17.55], [7.24, 9.11, 23.053], [3.459, 2.118, 21.662], [9.922, 7.424, 19.826], [8.709, 5.613, 21.664], [5.985, 2.11, 21.466], [8.384, 0.36, 23.475], [0.647, 6.7, 16.089], [5.521, 5.65, 19.26], [1.991, 9.114, 23.057], [1.582, 3.602, 16.437], [3.135, 3.868, 23.476], [8.943, 2.039, 18.351], [9.876, 3.974, 19.828], [8.384, 3.859, 23.474], [4.574, 3.869, 21.95], [8.388, 7.362, 23.481], [7.236, 2.11, 23.051], [0.724, 8.866, 19.331], [4.953, 8.356, 14.351], [-0.081, 9.221, 17.551], [1.988, 2.117, 23.052], [0.756, 8.34, 14.891], [0.692, 3.867, 23.426], [8.71, 9.11, 21.664], [6.629, 1.812, 15.897], [10.307, 4.207, 16.143], [9.828, 7.362, 21.956], [9.824, 3.862, 21.951], [0.739, 9.105, 21.473], [7.239, 5.611, 23.053], [7.46, 10.254, 19.017], [5.989, 8.912, 19.329], [3.14, 7.369, 23.483], [8.976, 0.09, 17.85], [8.072, 0.271, 16.096], [5.822, 1.977, 17.707], [4.847, 0.26, 19.828], [5.987, 9.108, 21.469], [5.947, 7.362, 23.427], [7.632, 4.202, 14.117], [0.599, 1.536, 17.03], [5.942, 3.865, 23.425], [1.988, 5.617, 23.056], [4.685, 3.791, 19.786], [0.735, 2.11, 21.468], [5.232, 9.038, 17.465], [2.83, 6.795, 17.097], [5.986, 5.612, 21.468], [2.028, 0.824, 19.335], [0.736, 5.611, 21.471], [7.212, 4.466, 19.106], [8.951, 6.044, 17.361], [3.134, 0.368, 23.475], [8.708, 2.109, 21.661], [7.312, 3.408, 12.451], [0.697, 7.361, 23.432], [0.693, 0.366, 23.426], [3.036, 0.492, 16.597], [8.748, 5.769, 19.28], [1.905, 3.348, 18.367], [9.824, 0.361, 21.951], [2.27, 5.084, 13.048], [1.267, 7.715, 13.164], [4.17, 3.257, 13.238], [6.055, 3.687, 15.24], [9.163, 6.138, 11.78], [7.055, 2.306, 19.468], [6.488, 5.909, 13.745], [9.356, 8.776, 14.302], [4.68, 7.408, 19.903], [9.317, 0.541, 14.189], [2.73, 8.318, 15.817], [4.456, 5.06, 14.244], [3.721, 1.817, 18.888], [10.102, 0.254, 19.768], [3.787, 9.76, 12.374], [5.456, 2.943, 11.568], [1.386, 6.231, 11.63], [5.425, 0.607, 15.008], [2.152, 2.766, 12.655], [8.046, 7.321, 13.3], [2.819, 5.023, 15.93]]}, "notes_on_the_results": {"known_limit": "Where our DFT code holds a lanthanide's 4f shell in the core, it uses pslibrary's PAW files with an added f projector. That projector was set by agreement with VASP, so a repeat in VASP isn't wholly independent. "}, "run_times": ["melt and quench of 2 cells with the learned potential PET-MAD, 64 runs (165 atoms): 2,135 to 6,013 s each on 4 vCPUs (AMD EPYC, Intel Xeon).", "r²SCAN relaxation in our DFT code, 128 runs (165 atoms): 300 to 4,334 s each on 16 vCPUs (AMD EPYC, Intel Xeon).", "HSE06 single point in our DFT code, 4 runs (165 atoms): 596 to 1,143 s each on 16 vCPUs (AMD EPYC, Intel Xeon)."]}